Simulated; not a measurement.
{"formula": "CsVO2(NO3)2", "space_group": "P2_12_12_1", "property": "spin–orbit splittings at the band edges", "method": {"name": "r²SCAN with spin–orbit coupling", "program": "dft", "known_error": "In our tests on 11 semiconductors with no atom heavier than tellurium, r²SCAN's split-off energies were typically 5% under the measured ones (in Carrier and Wei, arXiv:cond-mat/0403409), while its gaps are usually too narrow, and its spin splittings have had only one test against measurement (Sakano et al., arXiv:1205.3005)."}, "notes": ["The bands, and so the gap, were made self-consistent with spin–orbit coupling, with no atom moved.", "The remaining notes are on the crystal's structure and ground state.", "The gap in r²SCAN is typically 20 to 30% too narrow, by our tests."], "structure": {"cell": {"a": 6.487, "b": 7.883, "c": 15.375}, "sites": [["Cs", "4a", 0.2475, 0.1425, 0.156], ["V", "4a", 0.1685, 0.6858, 0.9755], ["N", "4a", 0.1306, 0.0091, 0.8891], ["N", "4a", 0.1319, 0.6176, 0.1567], ["O", "4a", 0.1023, 0.7711, 0.1547], ["O", "4a", 0.1072, 0.0551, 0.9647], ["O", "4a", 0.1019, 0.2112, 0.5146], ["O", "4a", 0.1218, 0.1024, 0.8255], ["O", "4a", 0.1269, 0.5296, 0.2222], ["O", "4a", 0.1671, 0.8477, 0.8737], ["O", "4a", 0.1706, 0.539, 0.0828], ["O", "4a", 0.2142, 0.5289, 0.9153]], "relaxed_in": "r²SCAN", "starting_structure": "a calculated one from the Materials Project"}, "values": {"r²SCAN_gap_without_the_coupling_eV": 1.8, "r²SCAN_gap_with_the_coupling_eV": 1.8, "valence_top_at": "Γ", "conduction_bottom_at": "Γ", "valence_spin_splitting_meV": 0, "valence_spin_splitting_coefficient_α_eV_Å": "under 0.05", "conduction_spin_splitting_meV": 0, "conduction_spin_splitting_coefficient_α_eV_Å": "under 0.05"}, "ground_state": {"method": "r²SCAN", "program": "dft", "energy_above_hull_meV_per_atom": 0, "magnetic_order": "none"}, "notes_on_the_results": {"notes": ["Without the coupling, neither edge is a threefold level that lies clear of the other bands, so no split-off energy is given.", "Spins at the valence edge: the band's two branches lie within 1 meV of each other. Near Γ they have no splitting that is linear in k, or one with a coefficient under 0.05 eV Å. The fit gives about 0.010, which is too small to be resolved here.", "Spins at the conduction edge: the band's two branches lie within 1 meV of each other. Near Γ they have no splitting that is linear in k, or one with a coefficient under 0.05 eV Å."]}, "run_times": {"this_property": ["r²SCAN+SOC single point with band energies (48 atoms, 12 k-points, with a search for the band edges over many further k-points): 2.6 min on 16 vCPUs (AMD EPYC)."]}}